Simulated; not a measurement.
{"formula": "AuRu(PO4)2", "space_group": "P-1", "property": "effective masses", "method": {"name": "r²SCAN without spin–orbit coupling or phonons, as the bare bands' conductivity masses, averaged over each edge's carriers at 300 K", "program": "The DFT code and BoltzTraP2 26.3.1", "known_error": "We have no test on magnets, whose masses depend strongly on the functional."}, "notes": ["A carrier's mass is the harmonic mean over directions.", "The distance to the next band is the least at one k-point, among the states within 0.1 eV of the edge.", "Spin–orbit coupling on its heavy atoms can change the masses markedly.", "The moments are held in their order, which a real crystal may have lost at 300 K. Another order, even of nearly the same energy, can halve or double a heavy mass.", "The remaining notes are on the crystal's structure and ground state.", "The magnetic orders were compared without spin–orbit coupling, which is strong on Ru, and can change which is lowest.", "r²SCAN can choose the wrong magnetic order, or give one to a crystal that really has none."], "caution": "Some of these results are doubtful; see the notes after them.", "values": {"electron_mass_mₑ": 2.5, "electron_masses_by_direction_mₑ": {"at 4° from b": 0.93, "at 14° from [1−11]": 12, "at 20° from [10−1]": 32}, "electron_density_of_states_mass_mₑ": 4.9, "effective_density_of_conduction_states_at_300_K_per_cm3": 2.7e+20, "distance_to_the_next_conduction_band_of_its_spin_eV": 0.1, "hole_mass_mₑ": 2.3, "hole_masses_by_direction_mₑ": {"at 4° from the normal to the ab plane": 0.87, "at 9° from the normal to the bc plane": 9.9, "at 10° from b": 13}, "hole_density_of_states_mass_mₑ": 5.9, "effective_density_of_valence_states_at_300_K_per_cm3": 3.6e+20, "distance_to_the_next_valence_band_of_its_spin_eV": 0.12}, "structure": {"cell": {"a": 4.694, "b": 4.998, "c": 7.328, "alpha": 81.32, "beta": 87, "gamma": 64.5}, "sites": [["Au", "1a", 0, 0, 0], ["Ru", "1b", 0, 0, 0.5], ["P", "2i", 0.3524, 0.3135, 0.712], ["O", "2i", 0.2253, 0.2243, 0.5542], ["O", "2i", 0.2278, 0.2586, 0.9016], ["O", "2i", 0.2771, 0.8756, 0.2825], ["O", "2i", 0.2886, 0.6448, 0.6674]], "relaxed_in": "r²SCAN", "starting_structure": "a calculated one from the Alexandria database"}, "ground_state": {"method": "r²SCAN", "program": "dft", "energy_above_hull_meV_per_atom": 60, "magnetic_order": "antiferromagnetic"}, "notes_on_the_results": {"notes": ["The gap of these bands, 0.43 eV, is well under HSE06's, 1.82, but HSE06 can overstate the gaps of such compounds, so either may be the nearer.", "The real crystal may be a metal, without these band edges.", "The magnetic cell is twice as large as the crystal's primitive cell. That folds the bands, so the next band can be the same one, brought from another wavevector.", "The remaining notes are on the crystal's structure and ground state.", "The crystal's relaxation began in space group C2/m with 12 atoms in the primitive cell, and didn't keep that symmetry.", "Against the structure on which the magnetic orders were first compared, the lowest one's relaxation strains the crystal by up to 7.1% and shifts atoms by up to 0.40 Å.", "Without a U, the gap in r²SCAN of a compound with moments on an open d shell can be several times too narrow."]}, "run_times": {"this_property": ["r²SCAN single point with band energies, 6 runs (24 atoms, 294 k-points, spin-polarised): from 43 s (bands at 1 k-point) to 94 s (bands at 320 k-points) on 16 vCPUs (AMD EPYC), summing to 7.8 min.", "BoltzTraP2, band interpolation and Boltzmann transport (24 atoms, 10 bands, 629 irreducible k-points): 11 s on 4 vCPUs (AMD EPYC).", "Together these used 2.1 vCPU-hours."]}}